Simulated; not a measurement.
{"fragment": "NH2", "formula": "H2N", "covered_by": "Cl*, 6 in the cell, or 5.9 a nm²", "face": "Ru(0001)", "about": "Part of a network of reactions for the thermal atomic layer deposition of Ru on itself. The slab was cut from the crystal at rev-vdW-DF2's lattice (a = 2.711, c = 4.276 Å), and is 6.4 Å thick, with its lowest 50% of atoms held. In rev-vdW-DF2's tests of this slab with Cl, CO and an adatom, a finer k-mesh than the energies' moved an energy of adsorption by up to 0.01 eV (0.5%), a wider cell (where the site was the same) by 0.01 eV (0.6%), and more held layers by 0.07 eV (3.3%), where the percentages are of those energies' mean size.", "method": "Plane-wave PAW DFT in our DFT code. rev-vdW-DF2 made the structures and vibrations, from starts that learned potentials proposed, and r²SCAN+rVV10, optB88-vdW and RPBE are single points on those structures. optB88-vdW is close kin to rev-vdW-DF2, so their agreement shows little. RPBE has no dispersion, so it binds large fragments too weakly, to the slab and to each other. A star marks what is adsorbed. Energies are electronic, with no zero-point energy unless they say so. PET-MAD ran with D3 dispersion. The slab is Ru64, with its lowest 32 atoms held, in a cell of 1.02 nm² by 22.5 Å, with a dipole correction. Its k-mesh is 2×2 shifted for structures and 3×3 shifted for energies, which are extrapolated from a Gaussian smearing of 0.2 eV. Each energy had a search for lower electronic states. rev-vdW-DF2's also tested for a magnet, and the other methods have spin only where it found one. In a bond or a structure the slab's atoms are marked (s) and the layer's (l), and z is from the slab's highest atom under the layer alone. Atoms count as bonded within 1.22 times the sum of their covalent radii plus 0.1 Å, and hollows of different stacking aren't told apart. Wavenumbers are with the slab held still, so by the reduced mass the stretch of a bond to one of its atoms is too low, by up to about half where that atom is much the lighter. The layer is held still too, so the stretch of a heavy atom's bond to one of its light atoms can be several times too low. The layer's copies are spectators, and whatever the equation names is added to them. Every structure has that same count, which stay whole on the slab but are arranged anew, and its energy is taken against the layer alone, as its own search arranged it, which needn't be the lowest way. What is added can squeeze the spectators into the rest of a small cell, which can cost more than on a wide face at this coverage. Only a metal atom that is added, bare or in a complex, may bond to spectators, and not if one of its ligands is their like. Any other bond to one counts as another species, and so as another step. Whether such a layer would form, or last at a process's temperature, isn't tested here.", "the_layer_alone_in_rev-vdW-DF2": {"copies_by_their_bonds": {"Cl to 3 Ru": 4, "Cl to 2 Ru": 2}}, "known_errors": ["Against 9 binding energies of H, O and small molecules on Ru, Rh and Ir, derived from measurements, the mean absolute error was 0.33 eV (29% of the mean size) in rev-vdW-DF2, 0.49 (43%) in r²SCAN+rVV10, 0.33 (29%) in optB88-vdW and 0.29 (25%) in RPBE. In rev-vdW-DF2, all of them were too strong. RPBE's error is mostly that of NH₃ and two alkanes, which it binds too weakly or not at all. In rev-vdW-DF2, 7 differences between them of over 0.2 eV (0.61 on average) were 25% off, and 100% had the right sign. So rev-vdW-DF2 missed our pass mark (0.2 eV and 25%, with differences under 50% off and 85% right in sign). Trends between faces are barely tested. No measured case had a halogen, a precursor or a large ligand, or was on Mo or a compound.", "That check is of clean faces. Among spectators only two values were checked, water's binding among O on Ru and CO's barrier to burning among O on Rh (with 0.44 of a layer, against the measured 0.5), and the mean absolute error was 0.18 eV (20% of the mean size) in rev-vdW-DF2, 0.33 (37%) in r²SCAN+rVV10, 0.18 (21%) in optB88-vdW and 0.27 (30%) in RPBE. These are too few for a pass.", "A lower arrangement may exist. A fragment that is no step's reactant has seldom had such a start.", "Of 161 random states and tops on covered faces, a search twice as long from another seed found one lower by over 0.1 eV for 29 (18%), by 1.12 eV at most, and only a higher one for 25. It found one for 1 of the 2 that had none.", "In 14 random cases with no spin in the narrower cells, VASP's r²SCAN+rVV10 gave the saddles' heights over their two ends within 0.008 eV of this program's on average (1.0% of their mean size), and 0.04 eV at worst."], "search": "The learned potential PET-MAD relaxed 72 starts, and then 32 changes to the lowest. Some were set aside, as it bonded to a spectator (8 starts). Another learned potential relaxed the lowest again. DFT relaxed 4 of the proposed structures.", "reaction": "NH3(g) → NH2* + 0.5 H2(g)", "its_energy_eV": {"covered": {"rev-vdW-DF2": -0.51, "r²SCAN+rVV10": -0.54, "optB88-vdW": -0.57, "RPBE": 0.06, "range": "0.63 eV, 150% of their mean size (0.06 eV without RPBE)", "signs": "differ, but only by RPBE's"}, "clean": {"rev-vdW-DF2": -0.75, "r²SCAN+rVV10": -0.81, "optB88-vdW": -0.73, "RPBE": -0.18}}, "rise_from_the_clean_face_eV": {"rev-vdW-DF2": 0.24, "r²SCAN+rVV10": 0.27, "optB88-vdW": 0.16, "RPBE": 0.24, "range": "0.11 eV, 48% of their mean size (0.11 eV without RPBE)", "signs": "agree"}, "in_rev-vdW-DF2": {"bonded": "N to 2 Ru", "bonded_on_the_clean_face": "N to 2 Ru", "bonds_to_the_slab_Å": {"N1–Ru(s)": [2.06, 2.13]}, "own_bonds_Å": {"N1–H2": 1.02, "N1–H3": 1.02}, "bader_charge_e": -0.28, "bader_charges_e": {"N1": -1.03, "H2": 0.38, "H3": 0.37}, "work_function_eV": {"the_layer_alone": 5.26, "with_it": 5.05}, "wavenumbers_cm-1": "208 333 503 663 696 764 1503 3327 3413", "to_the_nearest_spectators_Å": ["H2–Cl(l) 2.77", "H3–Cl(l) 2.86", "N1–Cl(l) 3.17"], "structure_Å": "N1 0.00 0.00 1.73; H2 -0.02 0.84 2.33; H3 0.00 -0.83 2.34; Ru(s) -1.11 0.00 0.00; Ru(s) 1.51 0.03 0.23; Cl(l) -0.44 3.57 2.06; Cl(l) 1.51 -3.22 1.94; Cl(l) 3.15 0.01 2.10"}, "run_times": ["a search for a fragment's layers with the learned potential PET-MAD (77 atoms): 969 s on 16 vCPUs (AMD EPYC).", "anneals by molecular dynamics, and relaxations with a learned potential, and not DFT (70 atoms): 92 s on one shared H100.", "relaxations with a learned potential, and not DFT, 2 runs (70 to 73 atoms): 1 to 2 s each on one shared H100.", "rev-vdW-DF2 relaxation of a slab in our DFT code, 9 runs (70 to 73 atoms): 33 to 142 s each on 16 vCPUs (AMD EPYC, Intel Xeon).", "rev-vdW-DF2 single point on a slab in our DFT code, with a search for lower electronic states, 3 runs (70 to 73 atoms): 41 to 276 s each on 16 vCPUs (AMD EPYC, Intel Xeon).", "a search for a fragment's poses with the learned potential PET-MAD (67 atoms): 60 s on 16 vCPUs (AMD EPYC).", "a search for a fragment's poses among spectators with the learned potential PET-MAD (73 atoms): 195 s on 16 vCPUs (AMD EPYC).", "r²SCAN+rVV10 single point on a slab in our DFT code, with a search for lower electronic states, 2 runs (70 to 73 atoms): 159 to 214 s each on 16 vCPUs (Intel Xeon).", "optB88-vdW single point on a slab in our DFT code, with a search for lower electronic states, 2 runs (70 to 73 atoms): 43 to 107 s each on 16 vCPUs (AMD EPYC, Intel Xeon).", "RPBE single point on a slab in our DFT code, with a search for lower electronic states, 2 runs (70 to 73 atoms): 26 to 40 s each on 16 vCPUs (AMD EPYC).", "rev-vdW-DF2 force constants of an adsorbate by finite differences in our DFT code (73 atoms): 594 s on 16 vCPUs (AMD EPYC)."]}